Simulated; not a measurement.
{"formula": "Co5Al2SiB2", "space_group": "P4/mbm", "property": "magnetic ground state among collinear orders", "method": {"name": "r²SCAN", "program": "dft", "known_error": "On metals of V to Ni other than oxides and halides in our tests, it told rightly whether a magnet has a net moment or is an antiferromagnet in 82 of 96, made strong magnets' net moments 14% too large on average, and gave moments to 13 of 22 that have no magnetic order. Its competing phases and elements may have used any of our builds. Put on one zero, their energies agreed within 0.13 meV per atom in nine of ten, but about one magnetic run in fifty ended in another state."}, "notes": ["The moments are spins alone, and a site's is that within a sphere whose radius is about 0.4 of its atom's shortest bond.", "A label such as Co1 counts that element's sites, in the structure's order.", "The polarisation is averaged over about 0.1 eV.", "Moments that are too large can reverse the polarisation's sign, as they do in iron.", "r²SCAN puts the magnetic metals Cr, Fe and Co too low in energy beside many of their compounds, so one that has been made can seem unstable, most of all where that element is among its competing phases.", "In our tests r²SCAN made most magnetic metals' net moments too large, a few by over half. A weak moment can be several times too large, and even a large one may not be real."], "caution": "Some of these results are doubtful; see the notes after them.", "values": {"magnetic_order": "ferromagnetic", "kind_of_order_is_decided_in_this_method": false, "net_moment_μB_per_formula_unit": 1.47, "magnetisation_T": 0.18, "site_moments_μB": {"Co1": 0.44, "Co2": 0.35, "B": -0.03}, "spin_polarisation_at_fermi_level_percent": 43, "list_of_orders": [{"order": "parallel spins", "energy_meV_per_magnetic_atom": 0}, {"order": "spins opposed in 1/8 of the Co1–Co2 pairs at 2.51 Å and 1/4 of the Co2–Co2 pairs at 2.66 Å", "energy_meV_per_magnetic_atom": 1.6}, {"order": "spins opposed in half of the Co1–Co2 pairs at 2.51 Å and none of the Co2–Co2 pairs at 2.66 Å", "energy_meV_per_magnetic_atom": 1.7}, {"order": "spins opposed in all of the Co1–Co2 pairs at 2.51 Å and none of the Co2–Co2 pairs at 2.66 Å", "energy_meV_per_magnetic_atom": 4.3}]}, "structure": {"cell": {"a": 8.432, "c": 2.746}, "sites": [["Co", "2c", 0, 0.5, 0.5], ["Co", "8j", 0.0727, 0.2111, 0.5], ["Al", "4g", 0.1742, 0.6742, 0], ["Si", "2a", 0, 0, 0], ["B", "4g", 0.3754, 0.8754, 0]], "relaxed_in": "r²SCAN", "starting_structure": "a calculated one from the Alexandria database"}, "ground_state": {"method": "r²SCAN", "program": "dft", "energy_above_hull_meV_per_atom": 13}, "notes_on_the_results": {"notes": ["By their coarse meshes of k-points, the list's energies can be several meV off.", "The magnetic order is undecided, since the lowest states are too close to rank with confidence. One of them has a net moment of 0.7 μB per formula unit, and the values are for another. DFT often gives a metal weak moments that the real one lacks, so this one's may not be real.", "This is the lowest state found from 78 collinear starts. The list's distances and energies, per Co, are from rougher runs with fewer k-points, on the structure relaxed from parallel spins. With the two compared states relaxed and with the full k-points, the best other state lies 0.8 meV per Co higher. The list leaves out further states, from +2.4 up."]}}